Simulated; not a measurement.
{"formula": "Y6Cu2Zn", "space_group": "Immm", "property": "plasma frequency and Fermi velocity", "method": {"name": "r²SCAN", "program": "The DFT code and BoltzTraP2 26.3.1", "known_error": "In our tests on 28 metals, its plasma frequencies missed the measured ones by 13% in the median and were mostly too high, most of all in the magnets Fe and FeSn, at 1.7 and 2.6 times the measured."}, "notes": ["BoltzTraP2 interpolated the bands from 591 irreducible k-points. The sums over the Fermi surface are at 300 K, without spin–orbit coupling. The plasma frequency is Drude's, unscreened. All electrons are taken to have one mean free path λ, which isn't calculated. Correlations that make electrons heavier are left out.", "These are the figures of the magnetic order that is given, and can change much with that order."], "caution": "The crystal's structure or ground state is in some doubt; see the notes after the results.", "values": {"plasma_frequency_eV": 1.76, "rms_fermi_velocity_1e5_m_per_s": 1.94, "resistivity_times_mean_free_path_1e-16_ohm_m2": 33.1, "lowest_plasma_frequency_eV": 1.56, "highest_plasma_frequency_eV": 2.04, "resistivity_times_mean_free_path_along_best_axis_1e-16_ohm_m2": 24.8, "resistivity_times_mean_free_path_along_worst_axis_1e-16_ohm_m2": 41.6, "spin_polarisation_of_current_percent": 23}, "structure": {"cell": {"a": 9.484, "b": 9.754, "c": 10.004}, "sites": [["Y", "8l", 0, 0.311, 0.2419], ["Y", "8m", 0.1969, 0, 0.1743], ["Y", "8n", 0.2765, 0.3214, 0], ["Cu", "4g", 0, 0.1502, 0], ["Cu", "4i", 0, 0, 0.3812], ["Zn", "2b", 0, 0.5, 0.5], ["Zn", "2d", 0.5, 0, 0.5]], "relaxed_in": "r²SCAN", "starting_structure": "a calculated one from the Alexandria database"}, "ground_state": {"method": "r²SCAN", "program": "dft", "energy_above_hull_meV_per_atom": 26, "magnetic_order": "ferromagnetic", "kind_of_order_is_decided_in_this_method": false}, "notes_on_the_results": {"notes": ["The plasma frequency is 2.04 eV along a, 1.63 along b and 1.56 along c, with a root mean square of 1.76.", "The resistivity times λ is 24.8 × 10⁻¹⁶ Ω m² along a, 38.2 along b and 41.6 along c, with a harmonic mean of 33.1.", "The mean plasma frequency is 1.38 eV for the majority spin and 1.09 eV for the minority spin, which add in squares. In these sums the two spins have 0.45 and 0.36 states per eV and atom, with root-mean-square velocities of 2.05 and 1.80 × 10⁵ m/s. With one relaxation time, the current's spin polarisation is 23%, in favour of the majority spin.", "The remaining notes are on the crystal's structure and ground state.", "DFT often gives a metal weak moments that the real one lacks, so this one's may not be real."]}, "run_times": {"this_property": ["r²SCAN single point with band energies, 8 runs (18 atoms, 192 k-points, spin-polarised): from 61 s (bands at 38 k-points) to 2.7 min (bands at 320 k-points) on 16 vCPUs (AMD EPYC), summing to 17 min.", "BoltzTraP2, band interpolation and Boltzmann transport, 4 runs (18 atoms): from 4 s (23 bands, 38 irreducible k-points) to 7 s (25 bands, 591 irreducible k-points) on 4 vCPUs (AMD EPYC), summing to 22 s.", "Together these used 4.6 vCPU-hours."]}}